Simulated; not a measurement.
{"formula": "Sn4O(PO4)2", "space_group": "P2_1/c", "property": "dielectric response", "method": {"name": "r²SCAN perturbation theory, at 0 K", "program": "dft", "known_error": "In our tests against measurements, in r²SCAN, electronic permittivities of main-group and closed-shell compounds were typically 4% too high (65 crystals), and static ones under 20 were 4% off (85, mostly measured at room temperature)."}, "notes": ["The indices and the reflectance, at normal incidence, hold well below the gap and above the vibrations, and the polarisability is by Clausius and Mossotti's relation. A single permittivity is a mean over directions, and the single index and the reflectance follow from the mean electronic permittivity. The principal indices are listed lowest first, and the birefringence is their spread.", "Tensors have x along a and y in the plane of a and b, and a Born tensor is that of the atom at its site's listed position, with a row for each direction of the field. An element's sites are numbered in the structure's order.", "The listed frequencies are harmonic, at Γ and transverse, with each degenerate set given once. Stability away from Γ wasn't calculated.", "The values leave out spin–orbit coupling.", "The remaining notes are on the crystal's structure and ground state.", "The gap in r²SCAN is typically 20 to 30% too narrow, by our tests."], "structure": {"cell": {"a": 7.432, "b": 9.544, "c": 14.729, "beta": 110.93}, "sites": [["Sn", "4e", 0.1021, 0.178, 0.3992], ["Sn", "4e", 0.166, 0.1228, 0.6712], ["Sn", "4e", 0.3455, 0.0222, 0.1187], ["Sn", "4e", 0.3566, 0.6647, 0.9048], ["P", "4e", 0.0718, 0.5735, 0.3375], ["P", "4e", 0.4044, 0.6611, 0.146], ["O", "4e", 0.02, 0.188, 0.2429], ["O", "4e", 0.0832, 0.5159, 0.6447], ["O", "4e", 0.1151, 0.5402, 0.8846], ["O", "4e", 0.1876, 0.6578, 0.4289], ["O", "4e", 0.1934, 0.6101, 0.1239], ["O", "4e", 0.206, 0.0225, 0.8063], ["O", "4e", 0.4214, 0.6831, 0.6697], ["O", "4e", 0.4639, 0.0749, 0.269], ["O", "4e", 0.4638, 0.6265, 0.0582]], "relaxed_in": "r²SCAN", "starting_structure": "a calculated one from the Materials Project"}, "values": {"static_permittivity": 10.6, "electronic_permittivity": 3.96, "ionic_permittivity": 6.64, "refractive_index": 1.99, "principal_refractive_indices": [1.957, 1.991, 2.022], "birefringence": 0.065, "reflectance_below_the_gap": 0.11, "electronic_polarisability_Å3_per_formula_unit": 28.9, "static_permittivity_tensor": [[10.8, 0, 0.56], [0, 12.7, 0], [0.56, 0, 8.3]], "electronic_permittivity_tensor": [[3.96, 0, 0.02], [0, 4.09, 0], [0.02, 0, 3.83]], "born_charges_e": [{"site": "Sn1", "mean": 2.81, "tensor": [[2.55, 0.07, 0.09], [0.14, 2.99, -0.05], [0.28, 0.26, 2.88]]}, {"site": "Sn2", "mean": 2.93, "tensor": [[3.09, 0.13, -0.05], [-0.01, 3.21, 0.07], [-0.11, 0.09, 2.49]]}, {"site": "Sn3", "mean": 3.06, "tensor": [[2.87, 0.02, 0.11], [0, 3.29, -0.17], [-0.05, 0.06, 3.0]]}, {"site": "Sn4", "mean": 2.79, "tensor": [[2.99, 0.03, -0.17], [0.1, 2.71, -0.04], [0.26, -0.15, 2.68]]}, {"site": "P1", "mean": 3.79, "tensor": [[3.92, 0.6, 0.44], [-0.22, 4.05, 0.39], [-0.36, 0.1, 3.39]]}, {"site": "P2", "mean": 4.3, "tensor": [[4.4, 0.35, -0.18], [0.42, 4.53, 0.69], [-0.35, 0.17, 3.97]]}, {"site": "O1", "mean": -2.19, "tensor": [[-1.35, -0.41, 0.22], [-0.59, -2.01, 0.04], [0.17, -0.32, -3.21]]}, {"site": "O2", "mean": -2.05, "tensor": [[-3.42, -0.43, 0.43], [-0.17, -1.68, 0.01], [0.44, 0.24, -1.05]]}, {"site": "O3", "mean": -2.3, "tensor": [[-3.0, -0.35, -0.4], [-0.52, -2.93, 0.29], [-0.74, 0.08, -0.95]]}, {"site": "O4", "mean": -2.11, "tensor": [[-1.76, -0.79, -0.32], [-0.74, -2.41, -0.34], [-0.36, -0.42, -2.16]]}, {"site": "O5", "mean": -2.28, "tensor": [[-3.53, -0.39, -0.39], [-0.58, -2.27, 0.09], [-0.36, 0.23, -1.03]]}, {"site": "O6", "mean": -2.12, "tensor": [[-2.22, -0.6, 0.45], [-0.85, -2.09, 0.75], [0.83, 0.89, -2.05]]}, {"site": "O7", "mean": -2.21, "tensor": [[-1.14, -0.03, -0.18], [0, -4.13, -0.1], [-0.07, 0.06, -1.36]]}, {"site": "O8", "mean": -2.22, "tensor": [[-1.47, -0.15, -0.63], [-0.19, -1.87, -0.63], [-0.42, -0.66, -3.33]]}, {"site": "O9", "mean": -2.2, "tensor": [[-1.95, 0.21, 0.59], [0.18, -1.39, 0.02], [0.84, 0.01, -3.27]]}], "infrared_active_frequencies_cm-1": [40, 48, 55, 56, 59, 68, 72, 78, 80, 81, 90, 90, 94, 101, 107, 109, 110, 122, 124, 127, 128, 142, 145, 150, 155, 166, 171, 172, 172, 179, 189, 196, 203, 206, 210, 223, 225, 230, 238, 239, 253, 255, 259, 270, 272, 287, 289, 373, 378, 398, 401, 415, 415, 447, 451, 483, 485, 528, 531, 536, 539, 547, 552, 557, 565, 567, 570, 579, 580, 603, 609, 888, 901, 943, 943, 964, 965, 980, 997, 1018, 1027, 1031, 1038, 1048, 1059, 1078, 1121], "permittivity_that_each_adds": [0.01, 0.02, 0.17, 0.06, 0.28, 0.2, 0.08, 0.01, 0.0, 0.18, 0.05, 0.01, 0.08, 0.0, 0.02, 0.02, 0.09, 0.08, 0.14, 0.13, 0.03, 0.16, 0.01, 0.08, 0.58, 0.58, 0.13, 0.23, 0.01, 0.02, 0.18, 0.21, 0.03, 0.03, 0.03, 0.02, 0.27, 0.17, 0.01, 0.01, 0.12, 0.04, 0.05, 0.41, 0.1, 0.02, 0.22, 0.02, 0.01, 0.0, 0.02, 0.0, 0.0, 0.05, 0.01, 0.08, 0.1, 0.02, 0.0, 0.08, 0.02, 0.02, 0.01, 0.0, 0.03, 0.07, 0.11, 0.0, 0.02, 0.0, 0.0, 0.03, 0.06, 0.0, 0.1, 0.01, 0.04, 0.07, 0.0, 0.03, 0.06, 0.06, 0.03, 0.02, 0.07, 0.02, 0.01], "other_optical_frequencies_cm-1": [26, 27, 45, 53, 53, 53, 55, 60, 67, 67, 76, 82, 83, 86, 89, 91, 100, 107, 109, 113, 124, 125, 127, 130, 135, 141, 155, 157, 166, 169, 173, 173, 181, 185, 199, 204, 206, 215, 224, 225, 235, 238, 239, 257, 258, 258, 268, 278, 287, 309, 374, 378, 398, 403, 415, 416, 448, 458, 478, 483, 530, 533, 535, 536, 551, 551, 555, 565, 567, 568, 580, 582, 594, 599, 889, 905, 945, 947, 963, 964, 987, 995, 1020, 1020, 1030, 1036, 1059, 1074, 1076, 1128], "highest_polar_longitudinal_frequency_cm-1": 1132}, "ground_state": {"method": "r²SCAN", "program": "dft", "energy_above_hull_meV_per_atom": 2, "magnetic_order": "none"}, "notes_on_the_results": {"notes": ["Of the 6.64 that the ions add to the mean permittivity, 0.58 comes from the vibration at 166 cm⁻¹ (kinetic energy 67% O and 23% Sn) and 0.58 from that at 155 cm⁻¹ (56% O and 37% Sn). The lowest vibration that adds 0.1 or more is at 55 cm⁻¹ (61% Sn and 31% O), and adds 0.17. The polar vibrations' mean frequency, weighted by what each adds and taken over inverse squares, is 128 cm⁻¹.", "The lowest optical vibration's kinetic energy is 72% Sn and 20% O, and the highest one's 61% O and 39% P.", "The structure's symmetry forbids piezoelectricity."]}, "run_times": {"this_property": ["r²SCAN DFPT Γ-point phonons, permittivity and Born charges with their ground state (60 atoms, 12 k-points, further k-points of its own for the field's response): 10 min on 16 vCPUs (Intel Xeon)."]}}